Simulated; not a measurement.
{"formula": "Ca2PdO4", "space_group": "Pbam", "property": "infrared spectrum", "method": {"name": "r²SCAN, from the harmonic vibrations at Γ and the Born charges", "program": "dft", "known_error": "In our tests of r²SCAN on 200 measured infrared and Raman lines of 41 crystals, half of the frequencies were within 1.6% and nine in ten within 7%, soft ones worst, but no intensity was compared with a measurement."}, "notes": ["By symmetry, the optical modes are 6Ag + 6B1g + 3B2g + 3B3g, seen in Raman spectra alone; 3B1u + 7B2u + 7B3u, seen in infrared spectra alone; and 4Au, seen in neither.", "Only a few kinds of bond are examined in naming a mode's motion, so it may also stretch others.", "The lines are at their harmonic, transverse frequencies. Stability away from Γ wasn't calculated. Intensities are areas, averaged over directions and for a mole of the formula as it's written. A relative one has the largest as 100, and is null where symmetry forbids the line. Brackets give the direction of the field that is absorbed. Only the main shares of the kinetic energy are given."], "caution": "Some of these results are doubtful; see the notes after them.", "structure": {"cell": {"a": 5.756, "b": 9.422, "c": 3.204}, "sites": [["Ca", "4g", 0.0825, 0.3151, 0], ["Pd", "2b", 0, 0, 0.5], ["O", "4g", 0.213, 0.0488, 0], ["O", "4h", 0.1334, 0.8029, 0.5]], "relaxed_in": "r²SCAN", "starting_structure": "a calculated one from the Open Quantum Materials Database"}, "values": {"infrared_active_lines": 17, "strongest_line_cm-1": 418, "its_intensity_km_per_mol": 977, "total_intensity_km_per_mol": 4560, "highest_polar_longitudinal_frequency_cm-1": 625, "lines": [{"frequency_cm-1": 115, "symmetry": "Ag", "relative_intensity": null, "raman_active": true, "kinetic_energy": "Ca 73%, O 27%"}, {"frequency_cm-1": 117, "symmetry": "B2g", "relative_intensity": null, "raman_active": true, "kinetic_energy": "Ca 78%, O 22%"}, {"frequency_cm-1": 124, "symmetry": "B2u (∥ b)", "relative_intensity": 0, "raman_active": false, "kinetic_energy": "Pd 72%, O 26%"}, {"frequency_cm-1": 127, "symmetry": "Au", "relative_intensity": null, "raman_active": false, "kinetic_energy": "Pd 78%, O 21%"}, {"frequency_cm-1": 157, "symmetry": "B3u (∥ a)", "relative_intensity": 0, "raman_active": false, "kinetic_energy": "Pd 70%, O 21%"}, {"frequency_cm-1": 172, "symmetry": "B3u (∥ a)", "relative_intensity": 8, "raman_active": false, "kinetic_energy": "Ca 75%"}, {"frequency_cm-1": 185, "symmetry": "B1u (∥ c)", "relative_intensity": 5, "raman_active": false, "kinetic_energy": "Ca 51%, Pd 36%"}, {"frequency_cm-1": 205, "symmetry": "B2u (∥ b)", "relative_intensity": 26, "raman_active": false, "kinetic_energy": "Ca 66%, Pd 24%"}, {"frequency_cm-1": 208, "symmetry": "B3u (∥ a)", "relative_intensity": 18, "raman_active": false, "kinetic_energy": "Ca 66%, Pd 20%"}, {"frequency_cm-1": 210, "symmetry": "B3g", "relative_intensity": null, "raman_active": true, "kinetic_energy": "Ca 100%"}, {"frequency_cm-1": 213, "symmetry": "Au", "relative_intensity": null, "raman_active": false, "kinetic_energy": "Ca 99%"}, {"frequency_cm-1": 226, "symmetry": "Ag", "relative_intensity": null, "raman_active": true, "kinetic_energy": "Ca 99%"}, {"frequency_cm-1": 228, "symmetry": "B1g", "relative_intensity": null, "raman_active": true, "kinetic_energy": "Ca 71%, O 29%"}, {"frequency_cm-1": 279, "symmetry": "Ag", "relative_intensity": null, "raman_active": true, "kinetic_energy": "O 90%"}, {"frequency_cm-1": 296, "symmetry": "B1g", "relative_intensity": null, "raman_active": true, "kinetic_energy": "O 80%, Ca 20%"}, {"frequency_cm-1": 338, "symmetry": "B2u (∥ b)", "relative_intensity": 20, "raman_active": false, "kinetic_energy": "Ca 90%"}, {"frequency_cm-1": 342, "symmetry": "B1g", "relative_intensity": null, "raman_active": true, "kinetic_energy": "Ca 97%"}, {"frequency_cm-1": 380, "symmetry": "B3u (∥ a)", "relative_intensity": 1, "raman_active": false, "kinetic_energy": "O 92%"}, {"frequency_cm-1": 389, "symmetry": "B2u (∥ b)", "relative_intensity": 0, "raman_active": false, "kinetic_energy": "O 81%"}, {"frequency_cm-1": 392, "symmetry": "B3g", "relative_intensity": null, "raman_active": true, "kinetic_energy": "O 100%"}, {"frequency_cm-1": 401, "symmetry": "Ag", "relative_intensity": null, "raman_active": true, "kinetic_energy": "O 82%, Ca 18%"}, {"frequency_cm-1": 409, "symmetry": "Au", "relative_intensity": null, "raman_active": false, "kinetic_energy": "O 89%", "motion": "stretches Pd–O"}, {"frequency_cm-1": 418, "symmetry": "B1u (∥ c)", "relative_intensity": 100, "raman_active": false, "kinetic_energy": "O 82%, Pd 18%", "motion": "stretches Pd–O"}, {"frequency_cm-1": 421, "symmetry": "B3u (∥ a)", "relative_intensity": 41, "raman_active": false, "kinetic_energy": "O 84%, Ca 15%"}, {"frequency_cm-1": 423, "symmetry": "B2g", "relative_intensity": null, "raman_active": true, "kinetic_energy": "O 78%, Ca 22%"}, {"frequency_cm-1": 433, "symmetry": "Au", "relative_intensity": null, "raman_active": false, "kinetic_energy": "O 90%"}, {"frequency_cm-1": 433, "symmetry": "B2g", "relative_intensity": null, "raman_active": true, "kinetic_energy": "O 100%", "motion": "stretches Pd–O"}, {"frequency_cm-1": 434, "symmetry": "B3g", "relative_intensity": null, "raman_active": true, "kinetic_energy": "O 100%", "motion": "stretches Pd–O"}, {"frequency_cm-1": 452, "symmetry": "B1u (∥ c)", "relative_intensity": 92, "raman_active": false, "kinetic_energy": "O 80%, Ca 16%"}, {"frequency_cm-1": 495, "symmetry": "Ag", "relative_intensity": null, "raman_active": true, "kinetic_energy": "O 100%", "motion": "stretches Pd–O"}, {"frequency_cm-1": 499, "symmetry": "B2u (∥ b)", "relative_intensity": 75, "raman_active": false, "kinetic_energy": "O 73%, Pd 27%", "motion": "stretches Pd–O"}, {"frequency_cm-1": 501, "symmetry": "B1g", "relative_intensity": null, "raman_active": true, "kinetic_energy": "O 96%"}, {"frequency_cm-1": 506, "symmetry": "B3u (∥ a)", "relative_intensity": 59, "raman_active": false, "kinetic_energy": "O 73%, Pd 27%", "motion": "stretches Pd–O"}, {"frequency_cm-1": 507, "symmetry": "B2u (∥ b)", "relative_intensity": 5, "raman_active": false, "kinetic_energy": "O 97%"}, {"frequency_cm-1": 524, "symmetry": "B1g", "relative_intensity": null, "raman_active": true, "kinetic_energy": "O 98%"}, {"frequency_cm-1": 552, "symmetry": "B2u (∥ b)", "relative_intensity": 16, "raman_active": false, "kinetic_energy": "O 78%, Pd 21%", "motion": "stretches Pd–O"}, {"frequency_cm-1": 559, "symmetry": "Ag", "relative_intensity": null, "raman_active": true, "kinetic_energy": "O 100%", "motion": "stretches Pd–O"}, {"frequency_cm-1": 577, "symmetry": "B1g", "relative_intensity": null, "raman_active": true, "kinetic_energy": "O 94%", "motion": "stretches Pd–O"}, {"frequency_cm-1": 594, "symmetry": "B3u (∥ a)", "relative_intensity": 0, "raman_active": false, "kinetic_energy": "O 80%, Pd 20%", "motion": "stretches Pd–O"}]}, "ground_state": {"method": "r²SCAN", "program": "dft", "energy_above_hull_meV_per_atom": 0, "magnetic_order": "none"}, "notes_on_the_results": {"notes": ["The second strongest line, at 452 cm⁻¹, is 92% as strong as the strongest, so a small error could make them change places.", "The Born charges, as means over directions and each element's atoms, are 2.48 for Ca, 3.01 for Pd and −1.99 for O. A line's dipole needn't follow from the mean Born charges, since their principal values run from 2.01 to 3.26 for Ca, from 1.29 to 5.04 for Pd and from −3.02 to −0.90 for O.", "The remaining notes are on the crystal's structure and ground state.", "In our tests on compounds of Rh, Ir, Pd, Pt or Au with oxygen or a halogen, so narrow a gap in r²SCAN was typically 45 to 65% narrower than HSE06's, which may itself be too wide."]}, "run_times": {"this_property": ["r²SCAN DFPT Γ-point phonons, permittivity and Born charges with their ground state (14 atoms, 120 k-points, further k-points of its own for the field's response): 54 s on 16 vCPUs (AMD EPYC)."]}}